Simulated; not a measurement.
{"material": "Ta(110) on TaN(10−11) (ε-TaN structure)", "family": "metal films on ceramics with which they would react", "design": {"metal": "Ta(110)", "substrate": "epsilon-TaN(10-11)"}, "interface": "Ta(110) on TaN(10−11) (ε-TaN structure)", "metal_structure": "bcc", "model": "A clean film on a clean face, at 0 K. It is strained to a common cell with at least six of its atoms to a layer, and never to a smaller one or a multiple of that, even where the two lattices match, so it usually meets the face at many different sites. The work of adhesion is the work to part them, or twice the metal's surface energy if that is less. The contact angle follows from it by the Young–Dupré equation.", "method": "r²SCAN+rVV10 with PAW at 450 eV, in the DFT code. The learned potential PET-MAD searched for the face's reconstruction and the film's placing, and DFT relaxed the lowest that it found, with the ceramic's lower half held and the film's outer layers rigid. There is no dipole correction. Each material's crystal and surface energy, and an insulator's band edges, were calculated once beforehand, and aren't among this design's timed runs.", "check_against_measurements": {"summary": "This method failed its check. On 45 pairs that would react, changes in the work of adhesion were 1.3 J/m² from those of liquid drops, mostly read at second hand, where 0.45 was allowed and predicting none gives 0.94. Under half of the large changes had the right sign. The drops' works were divided by 0.78, for temperature. A real drop lies on the products of its reaction, while this film lies on the unreacted crystal. The angle was not scored, and the height and any barrier are unchecked.", "properties": {}}, "known_limit": "The work to part is the strained film's, while the metal's surface energy is the unstrained one. The contact angle, the cap on the work of adhesion and any interface energy therefore mix the two, and may be biased where the strain changes the film's area by over 5%, as it does in this cell. The size of that bias wasn't calculated.", "work_of_adhesion_J_per_m2": 4.32, "work_to_part_J_per_m2": 4.32, "work_to_part_before_sides_relax_J_per_m2": 5.55, "work_to_part_by_PET_MAD_J_per_m2": 3.91, "given_back_as_sides_relax_J_per_m2": {"film": 0.67, "ceramic": 0.57}, "contact_angle_degrees": 59, "metal_surface_energy_J_per_m2": 2.86, "ceramic_surface_energy_mean_of_both_faces_J_per_m2": 2.94, "first_layer_above_highest_ceramic_atom_angstrom": 1.43, "first_layer_to_nearest_ceramic_atom": {"Ta–N": {"least_angstrom": 2.03, "mean_angstrom": 2.48, "film_atoms": 10, "film_atoms_near_the_least": 6, "near_means_within_angstrom": 0.35}, "Ta–Ta": {"least_angstrom": 2.66, "mean_angstrom": 2.83, "film_atoms": 10, "film_atoms_near_the_least": 9, "near_means_within_angstrom": 0.35}}, "in_the_top_angstrom_of_a_cell_of_the_bare_face": "2 N and 2 Ta", "area_angstrom2": 83.3, "film_principal_strains": [0.0469, 0.0361], "angle_as_laid_between_film_shortest_in_plane_bond_and_face_shortest_repeat_degrees": 45.9, "k_mesh": [4, 2, 1], "crystals": ["TaN is indexed in P-62m, with a = 5.189 Å, c = 2.904 Å, as DFT relaxed it. It started from the Crystallography Open Database's entry 2106407, which PET-MAD relaxed first."], "structure_relaxed_by_PET_MAD": {"cell_angstrom": [[-3.682, -4.669, 0.0], [10.474, -9.338, 0.0], [0.0, 0.0, 28.636]], "elements": ["N", "N", "N", "Ta", "Ta", "Ta", "Ta", "Ta", "Ta", "N", "N", "N", "Ta", "Ta", "Ta", "N", "N", "N", "N", "N", "N", "Ta", "Ta", "Ta", "Ta", "Ta", "Ta", "N", "N", "N", "Ta", "Ta", "Ta", "N", "N", "N", "N", "N", "N", "Ta", "Ta", "Ta", "Ta", "Ta", "Ta", "N", "N", "N", "Ta", "Ta", "Ta", "N", "N", "N", "N", "N", "N", "Ta", "Ta", "Ta", "Ta", "Ta", "Ta", "N", "N", "N", "Ta", "Ta", "Ta", "N", "N", "N", "Ta", "Ta", "Ta", "Ta", "Ta", "Ta", "Ta", "Ta", "Ta", "Ta", "Ta", "Ta", "Ta", "Ta", "Ta", "Ta", "Ta", "Ta", "Ta", "Ta", "Ta", "Ta", "Ta", "Ta", "Ta", "Ta", "Ta", "Ta", "Ta", "Ta", "Ta", "Ta", "Ta", "Ta", "Ta", "Ta", "Ta", "Ta", "Ta", "Ta"], "positions_angstrom": [[2.119, -2.95, 5.5], [6.647, -12.288, 5.5], [4.383, -7.619, 5.5], [2.498, -7.481, 6.058], [0.234, -2.812, 6.058], [4.762, -12.15, 6.058], [-0.659, -6.09, 6.386], [7.552, -10.759, 6.386], [5.288, -6.09, 6.386], [4.543, -4.224, 6.328], [-1.403, -4.224, 6.328], [6.807, -8.893, 6.328], [2.479, -4.6, 6.712], [-3.467, -4.6, 6.712], [4.743, -9.269, 6.712], [1.165, -6.317, 7.314], [-1.099, -1.648, 7.314], [3.429, -10.986, 7.314], [3.079, -8.29, 7.854], [0.815, -3.621, 7.854], [9.025, -8.29, 7.854], [0.981, -8.174, 8.384], [-1.283, -3.505, 8.384], [6.928, -8.174, 8.384], [1.694, -2.048, 8.793], [6.222, -11.386, 8.793], [3.958, -6.717, 8.793], [-2.885, -4.896, 8.791], [5.325, -9.565, 8.791], [3.061, -4.896, 8.791], [0.986, -5.292, 9.193], [9.197, -9.962, 9.193], [3.25, -9.962, 9.193], [-0.213, -7.003, 9.752], [7.998, -11.672, 9.752], [5.734, -7.003, 9.752], [1.646, -9.002, 10.275], [-0.599, -4.291, 10.308], [7.619, -8.938, 10.304], [3.222, -4.213, 10.811], [-2.671, -4.169, 10.863], [5.507, -8.866, 10.856], [2.511, -7.457, 11.243], [0.261, -2.723, 11.279], [4.837, -12.074, 11.304], [1.626, -5.639, 11.197], [-0.574, -0.875, 11.273], [3.912, -10.29, 11.292], [-0.452, -5.992, 11.657], [7.833, -10.574, 11.67], [5.491, -6.013, 11.651], [2.039, -3.053, 12.161], [6.653, -12.274, 12.217], [4.282, -7.749, 12.174], [-1.967, -4.958, 12.804], [6.215, -9.532, 12.738], [3.836, -5.074, 12.63], [1.731, -4.979, 13.242], [10.13, -9.443, 13.352], [4.029, -9.59, 13.39], [1.049, -8.212, 13.623], [-1.116, -3.314, 13.782], [7.135, -8.027, 13.831], [0.207, -6.388, 13.745], [8.538, -10.761, 13.74], [6.045, -6.293, 13.72], [1.829, -2.116, 14.074], [6.446, -11.151, 14.068], [3.883, -6.707, 13.981], [2.75, -8.439, 14.698], [0.819, -3.876, 14.706], [9.122, -8.194, 14.827], [2.516, -13.76, 16.3], [-0.019, -12.584, 16.496], [4.494, -11.451, 16.307], [1.956, -10.19, 15.854], [-1.029, -9.106, 16.074], [-3.93, -8.196, 16.416], [-3.039, -11.38, 16.025], [-2.185, -5.767, 16.512], [5.147, -14.73, 15.924], [3.508, -17.133, 16.35], [3.082, -15.254, 18.53], [0.304, -14.29, 18.554], [4.905, -12.94, 18.551], [2.145, -11.888, 18.45], [-0.657, -10.831, 18.489], [-3.462, -10.027, 18.482], [1.221, -8.532, 18.402], [-1.646, -7.658, 18.5], [-4.554, -6.673, 18.592], [-2.627, -4.388, 18.655], [2.643, -13.516, 20.806], [-0.188, -12.582, 20.806], [4.484, -11.182, 20.806], [1.653, -10.248, 20.806], [-1.178, -9.314, 20.806], [-4.01, -8.38, 20.806], [-3.02, -11.648, 20.806], [-2.168, -6.046, 20.806], [5.475, -14.45, 20.806], [3.633, -16.784, 20.806], [3.138, -15.15, 23.136], [0.307, -14.216, 23.136], [4.98, -12.816, 23.136], [2.148, -11.882, 23.136], [-0.683, -10.948, 23.136], [-3.515, -10.014, 23.136], [1.158, -8.614, 23.136], [-1.673, -7.68, 23.136], [-4.505, -6.746, 23.136], [-2.664, -4.411, 23.136]]}, "structure_relaxed_by_DFT": {"cell_angstrom": [[-3.682, -4.669, 0.0], [10.474, -9.338, 0.0], [0.0, 0.0, 28.636]], "elements": ["N", "N", "N", "Ta", "Ta", "Ta", "Ta", "Ta", "Ta", "N", "N", "N", "Ta", "Ta", "Ta", "N", "N", "N", "N", "N", "N", "Ta", "Ta", "Ta", "Ta", "Ta", "Ta", "N", "N", "N", "Ta", "Ta", "Ta", "N", "N", "N", "N", "N", "N", "Ta", "Ta", "Ta", "Ta", "Ta", "Ta", "N", "N", "N", "Ta", "Ta", "Ta", "N", "N", "N", "N", "N", "N", "Ta", "Ta", "Ta", "Ta", "Ta", "Ta", "N", "N", "N", "Ta", "Ta", "Ta", "N", "N", "N", "Ta", "Ta", "Ta", "Ta", "Ta", "Ta", "Ta", "Ta", "Ta", "Ta", "Ta", "Ta", "Ta", "Ta", "Ta", "Ta", "Ta", "Ta", "Ta", "Ta", "Ta", "Ta", "Ta", "Ta", "Ta", "Ta", "Ta", "Ta", "Ta", "Ta", "Ta", "Ta", "Ta", "Ta", "Ta", "Ta", "Ta", "Ta", "Ta", "Ta"], "positions_angstrom": [[2.119, -2.95, 5.5], [6.647, -12.288, 5.5], [4.383, -7.619, 5.5], [2.498, -7.481, 6.058], [0.234, -2.812, 6.058], [4.762, -12.15, 6.058], [-0.659, -6.09, 6.386], [7.552, -10.759, 6.386], [5.288, -6.09, 6.386], [4.543, -4.224, 6.328], [-1.403, -4.224, 6.328], [6.807, -8.893, 6.328], [2.479, -4.6, 6.712], [-3.467, -4.6, 6.712], [4.743, -9.269, 6.712], [1.165, -6.317, 7.314], [-1.099, -1.648, 7.314], [3.429, -10.986, 7.314], [3.079, -8.29, 7.854], [0.815, -3.621, 7.854], [9.025, -8.29, 7.854], [0.981, -8.174, 8.384], [-1.283, -3.505, 8.384], [6.928, -8.174, 8.384], [1.694, -2.048, 8.793], [6.222, -11.386, 8.793], [3.958, -6.717, 8.793], [-2.885, -4.896, 8.791], [5.325, -9.565, 8.791], [3.061, -4.896, 8.791], [0.986, -5.292, 9.193], [9.197, -9.962, 9.193], [3.25, -9.962, 9.193], [-0.213, -7.003, 9.752], [7.998, -11.672, 9.752], [5.734, -7.003, 9.752], [1.647, -9.003, 10.265], [-0.606, -4.3, 10.288], [7.612, -8.95, 10.291], [3.234, -4.209, 10.8], [-2.679, -4.175, 10.838], [5.507, -8.863, 10.849], [2.524, -7.45, 11.22], [0.273, -2.734, 11.253], [4.826, -12.062, 11.266], [1.625, -5.623, 11.188], [-0.588, -0.884, 11.238], [3.91, -10.265, 11.272], [-0.454, -5.989, 11.646], [7.819, -10.587, 11.645], [5.493, -6.007, 11.644], [2.05, -3.053, 12.163], [6.639, -12.293, 12.178], [4.286, -7.739, 12.182], [-1.99, -4.956, 12.756], [6.222, -9.562, 12.721], [3.854, -5.053, 12.606], [1.748, -4.964, 13.228], [10.111, -9.449, 13.304], [4.031, -9.574, 13.383], [1.034, -8.187, 13.609], [-1.128, -3.352, 13.753], [7.123, -8.031, 13.782], [0.224, -6.345, 13.697], [8.553, -10.802, 13.681], [6.071, -6.268, 13.713], [1.857, -2.067, 14.079], [6.474, -11.183, 14.049], [3.889, -6.66, 13.979], [2.748, -8.409, 14.672], [0.827, -3.84, 14.656], [9.112, -8.222, 14.757], [2.528, -13.782, 16.247], [0.062, -12.575, 16.464], [4.511, -11.512, 16.267], [1.998, -10.178, 15.838], [-0.938, -9.087, 16.02], [-3.882, -8.24, 16.384], [-2.966, -11.41, 16.029], [-2.191, -5.828, 16.554], [5.118, -14.798, 15.812], [3.55, -17.245, 16.242], [3.166, -15.288, 18.452], [0.378, -14.325, 18.484], [4.992, -12.981, 18.474], [2.227, -11.915, 18.405], [-0.581, -10.859, 18.431], [-3.383, -10.076, 18.419], [1.287, -8.577, 18.343], [-1.542, -7.712, 18.456], [-4.465, -6.662, 18.486], [-2.501, -4.383, 18.618], [2.747, -13.539, 20.682], [-0.085, -12.605, 20.682], [4.588, -11.204, 20.682], [1.756, -10.271, 20.682], [-1.075, -9.337, 20.682], [-3.906, -8.403, 20.682], [-2.916, -11.671, 20.682], [-2.065, -6.068, 20.682], [5.578, -14.473, 20.682], [3.737, -16.807, 20.682], [3.242, -15.173, 23.012], [0.41, -14.239, 23.012], [5.083, -12.839, 23.012], [2.252, -11.905, 23.012], [-0.58, -10.971, 23.012], [-3.411, -10.037, 23.012], [1.261, -8.636, 23.012], [-1.57, -7.703, 23.012], [-4.401, -6.769, 23.012], [-2.56, -4.434, 23.012]]}, "notes_on_the_results": {"warnings": ["The ceramic's top, from which the height is taken, is at its highest N, and 0.23 Å above the bare face's. Of the atoms in its outer 1 Å, 3 of 6 N have risen by 0.13 to 0.23 Å and 3 of 6 Ta have risen by 0.11 to 0.14 Å. The rest have kept their heights within 0.1 Å.", "By PET-MAD's energies of known phases, these two would react, by 0.15 eV an atom. This is their contact before any new phase has grown."]}, "run_times": ["search of a film's placings with PET-MAD (112 atoms): 76 s on 16 vCPUs (AMD EPYC).", "r²SCAN+rVV10 relaxation of a slab, 5 runs (40 to 112 atoms): 30 to 650 s each on 16 vCPUs (AMD EPYC, Intel Xeon)."]}